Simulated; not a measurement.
{"formula": "BaCa2Ag6", "space_group": "P6/mmm", "property": "plasma frequency and Fermi velocity", "method": {"name": "r²SCAN", "program": "The DFT code and BoltzTraP2 26.3.1", "known_error": "In our tests on 28 metals, its plasma frequencies missed the measured ones by 13% in the median and were mostly too high, most of all in the magnets Fe and FeSn, at 1.7 and 2.6 times the measured."}, "notes": ["BoltzTraP2 interpolated the bands from 1248 irreducible k-points. The sums over the Fermi surface are at 300 K, without spin–orbit coupling. The plasma frequency is Drude's, unscreened. All electrons are taken to have one mean free path λ, which isn't calculated. Correlations that make electrons heavier are left out."], "values": {"plasma_frequency_eV": 4.51, "rms_fermi_velocity_1e5_m_per_s": 7.7, "resistivity_times_mean_free_path_1e-16_ohm_m2": 19.7, "lowest_plasma_frequency_eV": 3.95, "highest_plasma_frequency_eV": 4.77, "resistivity_times_mean_free_path_along_best_axis_1e-16_ohm_m2": 17.8, "resistivity_times_mean_free_path_along_worst_axis_1e-16_ohm_m2": 25.1}, "structure": {"cell": {"a": 8.287, "c": 3.841}, "sites": [["Ba", "1a", 0, 0, 0], ["Ca", "2c", "1/3", "2/3", 0], ["Ag", "6k", 0.338, 0, 0.5]], "relaxed_in": "r²SCAN", "starting_structure": "a calculated one from the Alexandria database"}, "ground_state": {"method": "r²SCAN", "program": "dft", "energy_above_hull_meV_per_atom": 53, "magnetic_order": "none"}, "notes_on_the_results": {"notes": ["The plasma frequency is 4.77 eV in the ab plane and 3.95 along c, with a root mean square of 4.51. On their own k-mesh, these sums have 0.33 states per eV and atom at the Fermi level.", "The resistivity times λ is 17.8 × 10⁻¹⁶ Ω m² in the ab plane and 25.1 along c, with a harmonic mean of 19.7."]}, "run_times": {"this_property": ["r²SCAN single point with band energies, 2 runs (9 atoms, 250 k-points): 20 s (bands at 49 k-points) and 30 s (bands at 90 k-points) on 4 vCPUs (AMD EPYC).", "r²SCAN single point with band energies, 8 runs (9 atoms, 250 k-points): from 10 s (bands at 208 k-points) to 19 s (bands at 624 k-points) on 16 vCPUs (AMD EPYC), summing to 2.1 min.", "BoltzTraP2, band interpolation and Boltzmann transport, 5 runs (9 atoms): from 7 s (6 bands, 49 irreducible k-points) to 25 s (5 bands, 1,248 irreducible k-points) on 4 vCPUs (AMD EPYC), summing to 62 s.", "Together these used 41 vCPU-minutes."]}}